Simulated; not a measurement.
{"material": "amorphous Ge₂₆Si₁₈Se₃₇Te₁₉", "nominal_atomic_percent": {"Ge": 26.0, "Se": 37.0, "Si": 18.0, "Te": 19.0}, "how_its_cells_were_made": "A learned potential (a NEP) cooled 6 melts of about 100 atoms (starting temperature 1200 K) at 0.7 K/ps, under 0.3 GPa, and another, PET-MAD, annealed them. VASP, in r²SCAN+rVV10 without spin, then relaxed each glass's atoms and volume at 0 K. The melts were cooled under a load, which was chosen to bring six trial glasses near their measured densities. So fast a quench leaves more disorder than a real glass has, and the composition may really crystallise or unmix.", "cell": "Number 2 of 6. One cell's values scatter about the glass's.", "atoms_in_the_cell": {"Ge": 26, "Se": 37, "Si": 18, "Te": 19}, "structure": {"method": "A learned potential's quench, last relaxed in r²SCAN+rVV10 by our DFT code.", "cubic_cell_side_angstrom": 14.605, "positions_angstrom": {"Ge": [[8.4, 4.69, 1.26], [1.37, 8.13, 3.52], [12.69, 7.46, 2.35], [4.23, 10.31, 2.63], [11.24, 1.28, 0.11], [3.32, 1.57, 10.66], [9.18, 2.37, 0.84], [9.68, 6.86, 1.09], [2.46, 12.93, 9.29], [9.35, 6.46, 9.16], [10.96, 6.3, 5.8], [1.07, 0.23, 13.14], [3.38, 7.8, 5.06], [6.05, 9.31, 1.22], [13.34, 9.77, 0.92], [13.32, 9.44, 11.87], [7.53, 11.07, 13.95], [3.08, 7.53, 7.53], [1.02, 13.33, 4.4], [4.61, 12.7, 2.09], [1.06, 12.79, 14.57], [11.08, 13.35, 0.14], [6.11, 13.73, 3.8], [13.3, 6.95, 6.22], [2.38, 10.69, 13.91], [6.01, 7.37, 12.16]], "Se": [[12.66, 14.29, 8.57], [0.44, 5.35, 5.89], [8.15, 7.99, 13.42], [2.18, 11.25, 11.26], [4.21, 4.62, 11.95], [3.14, 13.03, 5.74], [8.59, 3.77, 6.85], [7.23, 4.14, 3.3], [4.61, 9.8, 4.96], [13.94, 7.63, 8.42], [0.59, 4.01, 12.91], [10.96, 5.68, 13.74], [10.66, 7.8, 10.61], [4.23, 5.64, 4.5], [3.22, 9.81, 8.19], [2.19, 7.73, 11.16], [5.62, 9.68, 11.15], [3.22, 4.23, 1.03], [1.83, 10.19, 2.38], [7.11, 7.79, 2.87], [0.36, 9.17, 13.78], [6.93, 0.6, 6.96], [9.4, 12.72, 7.26], [3.32, 1.89, 7.51], [9.57, 1.24, 9.64], [12.25, 12.35, 5.25], [9.32, 9.81, 4.74], [4.75, 6.27, 8.74], [7.94, 7.75, 7.67], [6.68, 4.57, 14.12], [4.72, 14.07, 9.99], [8.27, 5.24, 10.88], [0.94, 1.17, 4.99], [1.45, 4.6, 9.43], [6.23, 2.71, 9.69], [10.99, 1.35, 6.05], [11.27, 9.54, 7.66]], "Si": [[11.01, 11.99, 12.76], [14.19, 2.06, 13.66], [5.06, 5.56, 0.76], [10.4, 4.91, 7.67], [7.74, 14.31, 2.06], [9.76, 8.3, 6.41], [1.06, 6.25, 7.91], [10.55, 11.11, 6.17], [5.87, 5.91, 2.93], [11.41, 1.57, 8.29], [9.56, 6.62, 12.25], [3.5, 9.52, 10.45], [5.24, 1.09, 8.39], [3.07, 0.67, 5.52], [2.76, 3.66, 13.48], [11.35, 13.82, 6.74], [7.97, 2.13, 8.32], [3.15, 5.84, 10.3]], "Te": [[3.53, 1.2, 13.41], [13.18, 12.13, 11.55], [0.49, 6.26, 2.02], [4.34, 7.79, 14.4], [0.89, 0.31, 10.51], [9.13, 12.14, 1.56], [4.76, 1.45, 3.82], [5.25, 12.61, 14.12], [11.19, 5.23, 3.48], [13.65, 8.95, 4.55], [13.37, 12.54, 1.36], [12.38, 3.83, 8.8], [7.35, 0.82, 14.41], [9.49, 1.19, 3.13], [12.16, 1.7, 12.26], [11.23, 9.63, 13.78], [13.38, 2.07, 1.43], [2.33, 14.08, 1.94], [8.83, 12.33, 11.72]]}}, "density": {"method": "The volume that VASP's r²SCAN+rVV10 gave after the learned potential's quench.", "known_error": "It was about 4% under the measured density in 32 chalcogenide glasses and films.", "g_per_cm3": 4.13}, "thermal_conductivity": {"method": "Calculated by the harmonic theory of Allen and Feldman, in r²SCAN+rVV10 without spin, by our plane-wave PAW DFT code. That relaxed the cell's atoms again at its volume, to 0.003 eV/Å, and found its force constants by perturbation theory, at 300 eV and Γ. They were interpolated to 4×4×4 wavevectors, with the long-ranged forces of the Born charges. A mode's diffusivity sums its couplings to the others by the heat flux, and we gave that sum's delta function a Gaussian's standard deviation of 0.43 meV, which is four spacings of the lower half of the modes. The modes have Bose–Einstein statistics, and the structure is frozen at every temperature. Anharmonicity, the long free paths of sound waves, any electrons' heat and a film's interfaces are left out.", "known_error": "It usually reads low, and it failed its check on changes. For about 35 chalcogenide glasses and films at room temperature, it gave a median of about 0.75 of the measured value, and 0.6 to 1.15 for eight in ten. Most bulk selenides read about 0.7, as did Ge₂Sb₂Te₅, the best-measured film, while one laboratory's films and two Te-rich glasses mostly read high. It followed the changes among bulk Ge–Ga–Se glasses, but among like tellurides it did worse than assuming none. Other temperatures are unchecked, and many such glasses soften or crystallise below 600 K.", "cautions": ["Some of these results are doubtful; see the notes after them."], "at_300_k_w_per_m_k": 0.15, "along_x_y_and_z_at_300_k_w_per_m_k": [0.15, 0.156, 0.144], "by_temperature_w_per_m_k": {"100 K": 0.133, "150 K": 0.142, "200 K": 0.146, "250 K": 0.149, "300 K": 0.15, "400 K": 0.152, "500 K": 0.152, "600 K": 0.153}, "notes_on_the_results": {"cautions": ["In this cell, some interpolated modes away from Γ are imaginary, and are left out."]}}, "dielectric_response": {"method": "Perturbation theory in r²SCAN+rVV10 by our DFT code, on one shifted k-point, with the ions' part from the harmonic modes at Γ. One soft mode can dominate that part in a cell.", "known_error": "These weren't checked against measurements, and defect levels in a quenched cell's gap can inflate them. In 99 chalcogenide cells the electronic constant was a median 6% above that of a method in VASP, and the static one 9%. In this cell, the program warned that the k-points may be too few for this response.", "electronic_dielectric_constant": 8.37, "static_dielectric_constant": 17.1, "mean_born_charges_e": {"Ge": 1.6, "Se": -1.54, "Si": 2.19, "Te": -1.27}}, "run_times": ["r²SCAN+rVV10 relaxation, perturbation theory with a field and Allen–Feldman sums in our DFT code (100 atoms): 921 s on 16 vCPUs (AMD EPYC)."]}